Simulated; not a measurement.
{"formula": "Ba4MgRe2O12", "space_group": "R3m", "property": "refractive index and optical absorption", "method": {"name": "r²SCAN by independent particles, moved to HSE06's gap, without excitons, local fields, phonons or spin–orbit coupling", "program": "dft", "known_error": "In our tests on 54 crystals with direct gaps over 1.2 eV, it missed the refractive index measured below the gap by 3% on average, while Abbe numbers were about a quarter too high, and absorption near the edge was often only half the measured."}, "notes": ["If p, d or f levels of Re form a band edge, spin–orbit coupling mixes them, which can brighten a weak or forbidden transition, though not one that parity forbids, and can shrink the spread between polarisations.", "The onsets share the error of HSE06's gap. In our tests on 25 oxides of early transition metals to which it gave 2 to 4 eV, HSE06 missed the measured gap, mostly an edge of absorption, by 0.4 eV on average, and was usually too wide.", "The remaining notes are on the crystal's structure and ground state.", "The gap in r²SCAN is typically 20 to 30% too narrow, by our tests."], "caution": "Some of these results are doubtful; see the notes after them.", "structure": {"cell": {"a": 5.776, "c": 28.231}, "sites": [["Ba", "3a", 0, 0, 0], ["Ba", "3a", 0, 0, 0.1587], ["Ba", "3a", 0, 0, 0.413], ["Ba", "3a", 0, 0, 0.5718], ["Mg", "3a", 0, 0, 0.8751], ["Re", "3a", 0, 0, 0.2849], ["Re", "3a", 0, 0, 0.7771], ["O", "9b", 0.1523, 0.8477, 0.3196], ["O", "9b", 0.1571, 0.8429, 0.7448], ["O", "9b", 0.1773, 0.8227, 0.91], ["O", "9b", 0.1835, 0.8165, 0.488]], "relaxed_in": "r²SCAN", "starting_structure": "a guess, made by putting other elements into another crystal's structure, and relaxing or resizing it with learned potentials"}, "values": {"refractive_index_at_long_wavelengths": 2.18, "electronic_permittivity": 4.74, "refractive_index_at_589_nm": 2.27, "refractive_index_at_589_nm_by_polarisation": {"across c": 2.29, "along c": 2.24}, "birefringence_at_long_wavelengths": 0.038, "birefringence_at_589_nm": 0.041, "abbe_number": 16, "onset_of_direct_absorption_at_1_per_μm_eV": 3.58, "onset_above_band_gap_eV": 0.16, "onset_of_direct_absorption_at_10_per_μm_eV": 3.89, "direct_absorption_at_589_nm_per_μm": 0, "efficiency_of_an_ideal_solar_cell_0.5_μm_thick_by_direct_absorption_percent": 0.9}, "ground_state": {"method": "r²SCAN", "program": "dft", "energy_above_hull_meV_per_atom": 0, "magnetic_order": "none"}, "notes_on_the_results": {"notes": ["Every transition is moved up by 0.98 eV, which makes the least direct gap 3.56 eV, as in HSE06. The band gap in HSE06 is 3.42 eV, and without phonons nothing is absorbed between the two.", "The transition across r²SCAN's least direct gap, at Γ, is forbidden or nearly so: its Kane energy 2|p|²/m is under 0.01 eV. The first transition at that point whose mean Kane energy is 1 eV or more lies 1.35 eV higher.", "Some polarisation reaches 1 per μm at 3.57 eV, and at 3.71 eV all of them do, a spread of 0.15 eV. By axis, it is first reached at 3.57 eV across c and 3.71 eV along c.", "Up to 11 eV, the mean ε₂, smoothed by 0.1 eV, has peaks of 7.7 at 5.4 eV, 5.3 at 9.3 eV and 5.9 at 10.4 eV.", "Spin–orbit coupling, which is left out, narrows the least direct gap by 0.07 eV, and may move the onsets by as much."]}, "run_times": {"this_property": ["HSE06 single point with band energies (19 atoms, 32 k-points, bands at 1 k-point): 28 s on 16 vCPUs (AMD EPYC).", "r²SCAN single point with independent-particle optics (19 atoms, 64 k-points, 164 bands, k·p interpolation between the k-points): 53 s on 4 vCPUs (AMD EPYC).", "r²SCAN single point with independent-particle optics (19 atoms, 64 k-points, 1 k-point for the optics, 61 empty bands): 26 s on 4 vCPUs (AMD EPYC).", "Together these used 13 vCPU-minutes."]}}